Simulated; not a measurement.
{"formula": "Bi2WO4(TeO3)2", "space_group": "C2/c", "property": "band gap", "method": {"name": "HSE06, without phonons or spin–orbit coupling, but for the values that name the coupling", "program": "dft", "known_error": "In our tests on 25 oxides of early transition metals to which it gave 2 to 4 eV, HSE06 missed the measured gap, mostly an edge of absorption, by 0.4 eV on average, and was usually too wide."}, "notes": ["The change that spin–orbit coupling makes to the gap is from HSE06 made self-consistent with it.", "HSE06's band edges weren't searched for again with the coupling, so its gap with that may really be narrower.", "Coordinates of k are in the reciprocal axes of the conventional cell."], "caution": "The crystal's structure or ground state is in some doubt; see the notes after the results.", "structure": {"cell": {"a": 12.478, "b": 5.584, "c": 12.224, "beta": 91.19}, "sites": [["Bi", "8f", 0.0921, 0.2443, 0.0463], ["W", "4e", 0, 0.8142, 0.25], ["Te", "8f", 0.1928, 0.2682, 0.3581], ["O", "8f", 0.0021, 0.0961, 0.8998], ["O", "8f", 0.0761, 0.3942, 0.4383], ["O", "8f", 0.1101, 0.3849, 0.7409], ["O", "8f", 0.1156, 0.1096, 0.2453], ["O", "8f", 0.2186, -0.0024, 0.4499]], "relaxed_in": "r²SCAN+rVV10", "starting_structure": "a calculated one from the Materials Project"}, "values": {"band_gap_eV": 3.92, "gap_type": "indirect", "valence_top_at": "zone-boundary point k = (1, 0, 0)", "conduction_bottom_at": "zone-boundary point k = (0.5, 0.5, 0)", "least_direct_gap_eV": 4.03, "least_direct_gap_at": "zone-boundary point k = (0.5, 0.5, 0)", "band_gap_with_spin_orbit_eV": 3.6, "least_direct_gap_with_spin_orbit_eV": 3.73}, "ground_state": {"method": "r²SCAN+rVV10", "program": "dft", "energy_above_hull_meV_per_atom": 0, "band_gap_eV": 3.12, "band_gap_with_spin_orbit_eV": 2.85, "magnetic_order": "none"}, "notes_on_the_results": {"notes": ["The remaining notes are on the crystal's structure and ground state.", "The ground state's band edges weren't searched for again with spin–orbit coupling, so its gap with that may be too wide."]}, "run_times": {"this_property": ["HSE06 single point with band energies, 2 runs (30 atoms): 22 s (9 k-points, bands at 3 k-points) and 44 s (24 k-points, bands at 1 k-point) on 16 vCPUs (AMD EPYC).", "HSE06+SOC single point with band energies (30 atoms, 9 k-points, bands at 3 k-points): 1.8 min on 32 vCPUs (AMD EPYC).", "Together these used 76 vCPU-minutes."]}}